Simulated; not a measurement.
{"formula": "In2TeO6", "space_group": "Pnnm", "property": "orbital make-up of the electronic states", "method": {"name": "r²SCAN, with Löwdin's projections of the states", "program": "our DFT code", "known_error": "In our tests on 61 crystals, our DFT code and VASP agreed within 0.05 eV on a centre and 1 point on a share nine times in ten, but another choice of orbitals often changes a share by 10 to 60% of itself, and typically moves a centre by 0.1 eV, or by 0.3 for an early metal's d and 0.7 for a metal's p."}, "notes": ["Our DFT code projects the states on free atoms' orbitals, made orthogonal by Löwdin's method, and our own script averages over energy, so counts and shares are approximate.", "A shell's centre is the mean energy of the middle 80% of its filled states, over all its element's atoms, and its marks are the means around their 10% and 90% points. Its count includes its share of the bonds, so a formally empty shell has one too.", "What a shell has below the lowest energy that is counted, as in the 2s bands of N, O and F, is left out, so its count can be short.", "Energies are from the valence-band top, and states are counted down to −12 eV, or −17 for In 5s and Te 5s. A shell may have gaps between its marks, so its centre is a mean and needn't be a level. Weight in a distant band can pull a mark far out, and the centre too.", "The shares of the highest filled and the lowest empty state are means over any states that are degenerate with them. Those within 0.3 eV can differ, since a flatter band nearby can outweigh that state.", "The rest of the states lies in shells that aren't named, such as most elements' outer s, or in no orbital, as between the atoms.", "These states are calculated without spin–orbit coupling, which would split In 5p and Te 5p.", "The remaining notes are on the crystal's structure and ground state.", "The gap of an oxide of Zn, Cd, In or tetravalent Sn in r²SCAN is often half the real one."], "structure": {"cell": {"a": 5.071, "b": 5.405, "c": 8.764}, "sites": [["In", "4e", 0, 0, 0.1959], ["Te", "2c", 0, 0.5, 0], ["O", "4g", 0.1925, 0.1966, 0], ["O", "8h", 0.2143, 0.653, 0.1576]], "relaxed_in": "r²SCAN", "starting_structure": "a calculated one from the Alexandria database"}, "values": {"filled_shells": {"In 5s": {"electrons_per_atom": 0.5, "centre_eV": -4.82, "lower_mark_eV": -6.8, "upper_mark_eV": -3.0}, "In 5p": {"electrons_per_atom": 0.7, "centre_eV": -3.07, "lower_mark_eV": -5.3, "upper_mark_eV": -1.4}, "Te 5s": {"electrons_per_atom": 0.7, "centre_eV": -8.95, "lower_mark_eV": -10.3, "upper_mark_eV": -8.4}, "Te 5p": {"electrons_per_atom": 1.2, "centre_eV": -4.88, "lower_mark_eV": -5.7, "upper_mark_eV": -3.3}, "O 2p": {"electrons_per_atom": 4.9, "centre_eV": -2.09, "lower_mark_eV": -5.2, "upper_mark_eV": -0.3}}, "shares_within_0.3_eV_of_the_valence_band_top_percent": {"O 2p": 98, "the rest": 2}, "shares_within_0.3_eV_of_the_conduction_band_bottom_percent": {"In 5s": 42, "O 2p": 20, "Te 5s": 15, "In 5p": 2, "the rest": 21}, "shares_of_the_highest_filled_state_percent": {"O 2p": 98, "the rest": 2}, "shares_of_the_lowest_empty_state_percent": {"In 5s": 46, "O 2p": 17, "Te 5s": 15, "the rest": 22}}, "ground_state": {"method": "r²SCAN", "program": "our DFT code", "energy_above_hull_meV_per_atom": 40, "magnetic_order": "none"}, "notes_on_the_results": {"notes": ["The remaining notes are on the crystal's structure and ground state.", "The crystal lies 40 meV per atom above another structure of this formula, one from the Materials Project in space group P321."]}, "run_times": {"this_property": ["Our DFT code, r²SCAN single point with density of states (18 atoms, 75 k-points, 770-point k-mesh for the density of states): 23 s on 16 vCPUs (AMD EPYC)."]}}